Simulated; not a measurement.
{"formula": "C8H8Cu2N8", "space_group": "P2_1/c", "property": "point defect", "of": {"defect": "Si on N's site", "site": ["N", "4e", 0.3176, 0.0388, 0.6004]}, "method": {"name": "HSE06 supercell at one k-point, with the atoms held where r²SCAN+rVV10 left them after a search in PBEsol, and corrected for its size", "program": "VASP 6.6.1, with our DFT code for the band gap and the permittivities, and pydefect 0.10.1 for the correction"}, "notes": ["Only the nearest neighbours are listed, so longer bonds may be left out.", "The remaining notes are on the crystal's structure and ground state.", "The gap in r²SCAN+rVV10 is typically 20 to 30% too narrow, by our tests."], "caution": "Some of these results are doubtful; see the notes after them.", "structure": {"cell": {"a": 5.961, "b": 12.711, "c": 8.429, "beta": 118.93}, "sites": [["Cu", "4e", 0.038, 0.1526, 0.4962], ["C", "4e", 0.0302, 0.0286, 0.0878], ["C", "4e", 0.0597, 0.2461, 0.3364], ["C", "4e", 0.4382, 0.5622, 0.8049], ["C", "4e", 0.479, 0.1013, 0.2545], ["N", "4e", 0.0555, 0.2013, 0.7207], ["N", "4e", 0.2914, 0.5657, 0.1319], ["N", "4e", 0.304, 0.0234, 0.2118], ["N", "4e", 0.3176, 0.0388, 0.6004], ["H", "4e", 0.0227, 0.6115, 0.4368], ["H", "4e", 0.0694, 0.0083, 0.8468], ["H", "4e", 0.3504, 0.637, 0.8017], ["H", "4e", 0.4294, 0.1803, 0.202]], "relaxed_in": "r²SCAN+rVV10", "starting_structure": "a measured one from the Crystallography Open Database"}, "values": {"host_band_gap_eV": 4.09, "stable_charges": [1, 0, -1], "transition_levels": [{"charges": "+1/0", "above_valence_band_eV": 0.89, "below_conduction_band_eV": 3.2}, {"charges": "0/-1", "above_valence_band_eV": 2.13, "below_conduction_band_eV": 1.96}]}, "ground_state": {"method": "r²SCAN+rVV10", "program": "our DFT code", "energy_above_hull_meV_per_atom": 247, "magnetic_order": "none"}, "notes_on_the_results": {"notes": ["Charges from +1 to −1 were calculated, in a supercell of 104 atoms whose images lie 8.4 Å apart. There, at one mean-value k-point, away from Γ, VASP relaxed eleven defect structures with PBEsol, and then, with r²SCAN+rVV10, the best at each charge that the defect held. A relaxation stops, often at its first step in the second functional, once it is predicted to gain under 4 meV more in the first or 8 meV in the second, and that gain is counted. One that runs out of steps may have up to 50 meV left. The size correction (after Kumagai and Oba) uses a static permittivity of 3.6 to 3.9 by axis. Of three sites it is on the one that is lowest at a charge of −1, by 1.30 and 3.38 eV in PBEsol. Its other charges were started only there, and on another site its levels may differ. Of the four sites that N has, only three were calculated.", "VASP then ran HSE06 on three of the defect's structures and on the perfect cell, with the atoms held. Those are the states that were stable in r²SCAN or might become so, and the hybrid hasn't tested any other charge. The valence-band top is the perfect cell's highest level, moved by r²SCAN's step from its k-point to the true top, and the gap of 4.1 eV is HSE06's by our DFT code.", "As the Fermi level rises through the gap, the defect's charge goes from +1 to 0, then −1. (+1/0) lies 0.89 eV above the valence-band top and 3.20 eV below the conduction-band bottom. (0/−1) lies 2.13 eV above the valence-band top and 1.96 eV below the conduction-band bottom.", "Counting from the valence-band top, the study from r²SCAN+rVV10's energies, in the same gap, has (+1/0) at 0.97 eV; (0/−1) at 1.96 eV.", "At a charge of −1, it has 1 C at 1.76 Å and 1 N at 1.77 Å, where N had 1 C at 1.31 Å and 1 N at 1.38 Å, and lies 0.3 Å off the site, and one H atom has moved 0.7 Å away from the defect's site. At a charge of 0, with one unpaired electron and 56% of the atoms' spin on one C, it has 2 N at 1.78 to 1.85 Å and 1 C at 1.84 Å, where N had 1 C at 1.31 Å and 1 N at 1.38 Å, and lies 1.0 Å off the site, and one Cu atom has moved 0.9 Å away from the defect's site. At a charge of +1, it has 2 N at 1.77 Å and 1 C at 1.83 Å, where N had 1 C at 1.31 Å and 1 N at 1.38 Å, and lies 1.0 Å off the site, and one Cu atom has moved 0.9 Å off its site.", "HSE06 often makes so wide a gap too narrow, by a few tenths of an eV or, in the widest, by over 2 eV, so levels may lie further from one edge or both than is given, and one just inside the true gap may be missed."], "on_the_method": {"known_error": "Only two deep acceptors' levels were checked, which were 0.06 and 0.13 eV deeper than measured."}}, "run_times": {"this_property": ["Our DFT code, r²SCAN single point, 2 runs (52 atoms): 8 s (24 k-points) and 11 s (90 k-points) on 16 vCPUs (AMD EPYC).", "Our DFT code, r²SCAN single point with band energies, 3 runs (52 atoms): from 10 s (24 k-points, bands at 22 k-points) to 23 s (24 k-points, bands at 60 k-points) on 16 vCPUs (AMD EPYC), summing to 43 s.", "Our DFT code, HSE06 single point with band energies (52 atoms, 24 k-points, bands at 4 k-points): 3.0 min on 32 vCPUs (AMD EPYC).", "Our DFT code, r²SCAN DFPT Γ-point phonons, permittivity and Born charges with their ground state (52 atoms, 40 k-points, further k-points of its own for the field's response): 3.8 min on 16 vCPUs (AMD EPYC).", "pydefect, finite-size charge corrections, 12 runs: 2 to 4 s each on 4 vCPUs (AMD EPYC), summing to 32 s.", "Its runs, timed or not, include those on the perfect crystal, and the semilocal search for the defect's structures."]}}